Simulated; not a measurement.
{"formula": "Y4MgRu2Ag", "space_group": "R-3m", "property": "relaxed structure and formation energy", "method": {"name": "r²SCAN", "program": "dft", "known_error": "On alloys and other crystals with few anions or none in our tests, it missed measured formation enthalpies by 0.05 eV per atom and volumes by 1.5% on average. Its competing phases and elements may have used any of our builds. Put on one zero, their energies agreed within 0.13 meV per atom in nine of ten, but about one magnetic run in fifty ended in another state."}, "notes": ["A learned potential took the relaxation's first steps, and DFT finished it. No distortion of lower symmetry was looked for, except any that an order of spins or orbitals brings, so the crystal may be unstable against one.", "The hull is built from a list of measured and predicted phases of these elements, in the same method. Most of those were relaxed by a learned potential and then loosely by DFT, which in a few left the potential's cell as it was.", "In our tests the cohesive energies of 22 transition metals missed by 0.4 eV per atom on average, and a compound carries its elements' errors in proportion.", "The states at the Fermi level are averaged over about 0.1 eV.", "A label such as Y1 counts that element's sites, in the structure's order.", "The formation energy is relative to hcp Y (ferromagnetic in r²SCAN, unlike the real metal; the moments lower that metal by about 40 meV per Y atom), hcp Mg, hcp Ru and fcc Ag.", "Our list of phases has no other structure of this formula, so none was compared."], "values": {"formation_energy_eV_per_atom": -0.269, "energy_above_hull_meV_per_atom": 71, "cohesive_energy_eV_per_atom": 4.48, "band_gap_eV": 0.0, "states_at_fermi_level_per_eV_per_atom": 0.64, "unenhanced_sommerfeld_coefficient_mJ_per_K2_per_mol_of_atoms": 1.52, "density_g_per_cm3": 6.54, "volume_Å3_per_atom": 21.88, "magnetic_order": "none", "dimensions_of_bonding": 3, "is_polar": false, "nearest_neighbours_Å": {"Y–Ag": 3.01, "Y–Ru": 3.02, "Y–Mg": 3.07}, "neighbours": {"Y1": "3 Ag at 3.04 Å, 4 Ru (1 at 3.06 and 3 at 3.09 Å), 1 Mg at 3.10 Å and 6 Y (3 at 3.47 and 3 at 3.52 Å)", "Y2": "1 Ag at 3.01 Å, 4 Ru (3 at 3.02 and 1 at 3.05 Å), 3 Mg at 3.07 Å and 6 Y (3 at 3.52 and 3 at 3.58 Å)", "Mg": "8 Y (6 at 3.07 and 2 at 3.10 Å) and 6 Ru at 3.49 Å", "Ru": "8 Y at 3.02 to 3.09 Å, 3 Mg at 3.49 Å and 3 Ag at 3.56 Å", "Ag": "8 Y (2 at 3.01 and 6 at 3.04 Å) and 6 Ru at 3.56 Å"}, "lowest_mixture_of_other_formulas": [{"formula": "Y2RuAg", "space_group": "P4/mmm", "share_of_atoms": 0.5, "formation_energy_eV_per_atom": -0.395, "structure_is_from": "OQMD"}, {"formula": "Y2MgRu", "space_group": "P4/mmm", "share_of_atoms": 0.5, "formation_energy_eV_per_atom": -0.285, "structure_is_by_analogy": true}], "energy_above_that_mixture_meV_per_atom": 71}, "structure": {"cell": {"a": 4.982, "c": 24.435}, "sites": [["Y", "6c", 0, 0, 0.1269], ["Y", "6c", 0, 0, 0.3769], ["Mg", "3a", 0, 0, 0], ["Ru", "6c", 0, 0, 0.2523], ["Ag", "3b", 0, 0, 0.5]], "relaxed_in": "r²SCAN", "before_relaxation": {"source": "a calculated one from the Alexandria database", "space_group": "R-3m", "cell": {"a": 4.997, "c": 24.58}, "sites": [["Y", "6c", 0, 0, 0.1266], ["Y", "6c", 0, 0, 0.3769], ["Mg", "3a", 0, 0, 0], ["Ru", "6c", 0, 0, 0.2525], ["Ag", "3b", 0, 0, 0.5]]}}, "notes_on_the_results": {"notes": ["No lower state came from starting with parallel or opposed spins."]}, "run_times": {"relaxation_and_ground_state": ["The learned potential PET-MAD, first guess at the structure, which DFT may not use (8 atoms): 11 s on 4 vCPUs (AMD EPYC).", "r²SCAN single point, 11 runs: from 8 s (8 atoms, 196 k-points, light settings) to 27 s (16 atoms, 98 k-points, spin-polarised, light settings) on 4 vCPUs (AMD EPYC), summing to 2.9 min.", "r²SCAN relaxation (8 atoms, 256 k-points, 4 steps): 10 s on 16 vCPUs (AMD EPYC).", "r²SCAN single point with band energies (8 atoms, 256 k-points, bands at 150 k-points): 9 s on 16 vCPUs (AMD EPYC).", "Together these used 17 vCPU-minutes."]}}